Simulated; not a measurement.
{"defect": "interstitial H", "place": "2.3 Å into the bixbyite In₂O₃ from interface 1, bixbyite In₂O₃(001) under amorphous Al₂O₃", "stack": "amorphous Al₂O₃ on bixbyite In₂O₃(001)", "series": ["interstitial H in a stack of amorphous Al₂O₃ on bixbyite In₂O₃(001), by its depth at interface 1, bixbyite In₂O₃(001) under amorphous Al₂O₃"], "model": "The clean cell has 230 atoms and is 10.2 × 10.2 Å in the plane. It repeats 15 Å of bixbyite In₂O₃ and 12 Å of amorphous Al₂O₃, with no vacuum. The periodic stack has 15 Å of bixbyite In₂O₃(001), at its own lattice, and 12 Å of amorphous Al₂O₃, with two abrupt interfaces and no hydrogen. The glass was melted and quenched between the crystal's faces, with springs to keep the crystal whole, on the learned potential NEP89, and then annealed on the learned potential PET-MAD, while a restraint kept the layers from polarising along the normal. This one was chosen from 8 that r²SCAN relaxed, by their energies, gaps, built-in fields and odd coordinations. r²SCAN aged it by keeping whichever of 140 local disturbances lowered it, and relaxed its atoms and its period. It is one model of many possible local structures. The disorder of so small a cell leaves a built-in field of about 0.5 V/nm in the film, in HSE06, which shifts its levels with depth.", "method": "Plane-wave PAW DFT in our DFT code, with waves that fade out about a cutoff of 510 eV and end at 561, the one k-point (¼, ¼, ¼) and 0.01 eV of Gaussian smearing. The meta-GGA r²SCAN and the screened hybrid HSE06 each relaxed all the atoms, at a fixed lattice. The learned potential PET-MAD, which knows no charge, relaxed 70 starts near this site and proposed 22 forms. Rough neutral single points, and then the relaxed states' orbitals, suggested which charges could be stable with the Fermi level between about -0.3 and 2.8 eV on HSE06's scale below. No charge past ±4 was tried, nor past ±2 in a cell that differs from the clean one only by an O atom or an added H. r²SCAN relaxed the likeliest forms, and some that were built by rule, with the charge +1, 0 or −1. In each charge that it held, it also relaxed any new form among the lowest two that another learned potential found from those forms and 32 or more distortions. That search had two rounds, whose starts and forms are counted together, repeats included. The second had more and other distortions, and handed up to twice as many forms to r²SCAN. HSE06 relaxed the lowest of them and further starts, with the charge +1, 0 or −1. Each charge's lowest state was then solved again, in every functional, with a free spin and a search for lower electronic states. A charge counts only if it stays at the defect. Its periodic images are removed by this study's own solution of Komsa and Pasquarello's model, with a Gaussian charge and a fitted dipole between layers of calculated permittivity, lined up at the far atoms. As a check, HSE06 relaxed each state again in a cell of twice the area, without that search. A layer's band edges are calculated apart, in the same functional on a k-mesh, and lined up by the potential at its inner atoms. They are the bulk material's, and lack a thin layer's confinement, though a monolayer's are those of the lone sheet. A crystal's have r²SCAN's shift from spin–orbit coupling, which nothing else has, and a glass's lie in the tails of its bands. No energy has vibrations or temperature.", "known_errors": "Against 10 measured levels of dangling bonds at Si and SiC under SiO₂, HSE06 was 0.58 eV off on average (28% of the gap). That failed our check, as it did no better between like cases than predicting no change. On Si its +1/0 levels were on average 0.31 eV too low (28%), and its 0/−1 levels 0.13 eV too high (12%). On SiC those of a C adatom over a second-layer C, which may not be the measured centre, were 2.01 eV too high (62%). Against 46 measured levels of main-group defects in bulk crystals, placed in the middle of such stacks' channels, HSE06 gave a value for 43, and was 0.13 eV off on average (7% of the gap). That missed our marks, but beat predicting no change between like cases. Against 24 measured levels of transition metals placed likewise, HSE06 was 0.18 eV off on average (13% of the gap). That passed our check. Against 9 measured levels in insulators, which are less surely assigned, HSE06 gave a value for 7, and was 0.54 eV off on average (8% of the insulator's calculated gap), mostly too low. That missed our marks, but beat predicting no change between like cases. Against 36 measured valence offsets at insulators, HSE06 was 0.73 eV off on average (36% of their size), mostly too low. That missed our marks, but beat predicting no change between like cases. HSE06's isotropic hyperfine couplings were a median of 22% from 9 measured ones. That missed our marks, but beat predicting no change between like cases. A 4×4 k-mesh moved r²SCAN's formation energies of seven defects by up to 0.03 eV (about 1%) in a stack on Si that is 12 Å wide, and a Si vacancy's by 0.18 eV (about 5%) in one of 11 Å. The search for forms had one round unless the method says two, and it can miss a lower one, above all in a glass. After one round, a harder search put some charge over 0.1 eV lower in r²SCAN in 18 of 70 random defects, by 0.55 eV on average (19% of those formation energies) and up to 1.3. After two, a third round did so in 8 of 50 others, by 0.47 eV on average (23% of those formation energies) and up to 1.0. A state with fewer than two unpaired electrons had our DFT code's light search for lower electronic states, and its standard one lowered none of 180 such states. In 139 defects, VASP's r²SCAN levels on the same structures differed by 0.02 eV on average (0.8% of the first layer's HSE06 gap).", "notes": ["In charge −1 it lies 1.3 Å into the bixbyite In₂O₃ from interface 1, bixbyite In₂O₃(001) under amorphous Al₂O₃.", "At a level outside the gap of bixbyite In₂O₃, one of the two charges would in time give its carrier to those bands. It stays at the defect here, since this thin cell's gap is wider or its own atoms hold it.", "In the cell of twice the area, the stack rearranged far from the defect in charge −1, so that gives no check."], "conventions": "Edges, levels and orbitals count from each functional's own valence edge of bixbyite In₂O₃, where that layer comes nearest to the defect. A formation energy has the Fermi level there, and exchanges atoms with H₂ molecules. Atoms keep their numbers in the clean stack. The near atoms' places count from the defect's centre, with z across the layers. Each is at its periodic image nearest that, so a bond may cross the cell's edge. An IAO charge is an atom's charge in our DFT code's intrinsic atomic orbitals. A distortion includes any shift of whole layers against each other, which so small a cell can exaggerate.", "band_edges_eV": {"HSE06": {"bixbyite In₂O₃": {"valence": 0.0, "conduction": 2.6}, "amorphous Al₂O₃": {"valence": -0.15, "conduction": 5.29}}, "HISS": {"bixbyite In₂O₃": {"valence": 0.0, "conduction": 3.55}, "amorphous Al₂O₃": {"valence": -0.23, "conduction": 6.28}}, "TASK": {"bixbyite In₂O₃": {"valence": 0.0, "conduction": 2.67}, "amorphous Al₂O₃": {"valence": -0.11, "conduction": 6.01}}, "r²SCAN": {"bixbyite In₂O₃": {"valence": 0.0, "conduction": 1.67}, "amorphous Al₂O₃": {"valence": -0.03, "conduction": 4.34}}, "G₀W₀ from HSE06, in the bulk crystal, on HSE06's scale, with no like correction to the defect's levels": {"known_error": "G₀W₀'s edges aren't shown to be better than the hybrids'. It has no vertex terms or vibrations, its gap of Si is 1.41 eV, or 26% over the 1.12 measured at room temperature, and a start from r²SCAN made seven crystals' gaps 6 to 15% narrower.", "bixbyite In₂O₃": {"valence": -0.86, "conduction": 2.54}}}, "lowest held charges as the Fermi level rises through the gap of bixbyite In₂O₃": {"HSE06": ["+1"], "HISS": ["+1"], "TASK": ["+1"], "r²SCAN": ["+1"]}, "charge_transition_levels": [{"charges": "+1/0", "eV": {"HSE06": 5.41, "HISS": 6.12, "TASK": 4.74, "r²SCAN": 4.38}, "against bixbyite In₂O₃": {"over the conduction edge": ["HSE06", "HISS", "TASK", "r²SCAN"]}, "in_HSE06": {"both_charges_can_be_the_lowest": false, "mass_weighted_distortion_angstrom_root_u": 5.4, "note": "The two charges differ in their bonds, so the distortion and any relaxation energy include that rebonding, which may have a barrier.", "from the edges of bixbyite In₂O₃, eV": {"over_valence": 5.41, "under_conduction": -2.81}, "from the edges of amorphous Al₂O₃, eV": {"over_valence": 5.56, "under_conduction": -0.12}, "at the fixed atoms of charge 0": {"relaxation_energy_eV": 5.11}, "eV in a cell of twice the area": 5.38}}, {"charges": "+1/−1", "eV": {"HSE06": 3.49, "HISS": 4.12, "TASK": 2.78, "r²SCAN": 2.63}, "against bixbyite In₂O₃": {"over the conduction edge": ["HSE06", "HISS", "TASK", "r²SCAN"]}, "in_HSE06": {"both_charges_can_be_the_lowest": true, "note": "The two charges differ in their bonds, so the distortion and any relaxation energy include that rebonding, which may have a barrier.", "from the edges of bixbyite In₂O₃, eV": {"over_valence": 3.49, "under_conduction": -0.89}, "from the edges of amorphous Al₂O₃, eV": {"over_valence": 3.64, "under_conduction": 1.8}}}, {"charges": "0/−1", "eV": {"HSE06": 1.57, "HISS": 2.12, "TASK": 0.82, "r²SCAN": 0.87}, "against bixbyite In₂O₃": {"in the gap": ["HSE06", "HISS", "TASK", "r²SCAN"]}, "in_HSE06": {"both_charges_can_be_the_lowest": false, "note": "The two charges differ in their bonds, so the distortion and any relaxation energy include that rebonding, which may have a barrier.", "from the edges of bixbyite In₂O₃, eV": {"over_valence": 1.57, "under_conduction": 1.03}, "from the edges of amorphous Al₂O₃, eV": {"over_valence": 1.72, "under_conduction": 3.71}, "at the fixed atoms of charge 0": {"vertical_level_eV": 3.34, "relaxation_energy_eV": 1.77}}}], "U = E(q+1) + E(q−1) − 2E(q), in eV, by q": {"0": {"HSE06": -3.83, "HISS": -4.0, "TASK": -3.93, "r²SCAN": -3.52}}, "charge_states": [{"charge": "+1", "formation_energy_eV": {"HSE06": -2.78, "HISS": -3.43, "r²SCAN": -1.91}, "in_HSE06": {"net_spin_moment_mu_B": 0, "atoms": [{"atom": "H231", "bonds_angstrom": {"O100": 0.977}, "iao_charge": 0.37}, {"atom": "In46", "bonds_angstrom": {"O206": 2.041, "O205": 2.041, "O87": 2.095, "O101": 2.112}, "bond_angles_degrees": [91.0, 97.2, 100.9, 101.1, 121.4, 133.2], "iao_charge": 1.27, "iao_charge_in_the_clean_stack": 1.25}, {"atom": "O100", "bonds_angstrom": {"H231": 0.977, "In48": 2.226, "In39": 2.247, "In40": 2.294}, "bond_angles_degrees": [81.7, 98.1, 99.1, 99.8, 128.0, 131.8], "iao_charge": -0.75, "iao_charge_in_the_clean_stack": -0.82}, {"atom": "Al156", "bonds_angstrom": {"O171": 1.778, "O117": 1.779, "O199": 1.782, "O180": 1.791}, "bond_angles_degrees": [90.1, 91.5, 105.0, 105.2, 107.5, 153.1], "iao_charge": 1.34, "iao_charge_in_the_clean_stack": 1.31}, {"atom": "O206", "bonds_angstrom": {"Al143": 1.85, "In46": 2.041, "In48": 2.126}, "bond_angles_degrees": [102.1, 114.7, 127.9], "iao_charge": -0.84, "iao_charge_in_the_clean_stack": -0.82}], "new_bonds_angstrom": {"O100–H231": 0.98}, "broken_bonds_angstrom": {"In46–O100": 2.83, "Al156–O206": 2.83}, "largest_move_of_a_host_atom_angstrom": {"within 5 Å": 0.43, "beyond": 0.33}, "included_correction_for_periodic_images_eV": 0.03, "near_atoms_angstrom": {"H231": [1.19, -1.28, -0.57], "O100": [0.58, -1.97, -0.25], "O97": [2.24, 0.02, 0.13], "O85": [-2.32, 0.09, -0.33], "O81": [-0.07, 0.09, -2.35], "In48": [1.2, -1.15, 1.72], "In40": [-1.28, -1.41, -1.48], "In43": [-1.5, 1.48, 1.19], "In37": [1.36, 1.45, -1.39], "O103": [0.02, 2.43, 0.02], "O114": [-0.3, 0.25, 2.41], "O206": [-0.41, -2.32, 2.46], "O101": [-2.31, -2.68, -0.09], "O113": [-2.86, -0.16, 2.49], "Al143": [-1.43, -1.07, 3.35], "O68": [2.7, 0.45, -2.76], "O66": [-0.02, -2.69, -2.82], "In46": [-1.05, -3.79, 1.2], "In39": [1.35, -3.68, -1.47], "O87": [-0.09, -4.92, -0.29], "O205": [-2.66, -4.52, 2.22], "O117": [0.85, 5.0, 2.64], "O199": [0.14, -3.03, 5.28], "Al156": [0.39, -4.42, 4.19], "O171": [-1.24, -5.04, 4.52], "O180": [1.55, 4.67, 5.04]}}, "change of HSE06's formation energy in a cell of twice the area, eV": 0.03, "higher_forms_without_the_electronic_search": {"HSE06": [{"eV_higher": 0.19, "net_spin_moment_mu_B": 0, "new_bonds_angstrom": {"O97–H231": 0.99}, "broken_bonds_angstrom": {"In45–O97": 2.54}}], "r²SCAN": [{"eV_higher": 0.16, "net_spin_moment_mu_B": 0, "new_bonds_angstrom": {"O97–H231": 0.99}, "broken_bonds_angstrom": {"In45–O97": 2.54}}, {"eV_higher": 0.53, "net_spin_moment_mu_B": 0, "new_bonds_angstrom": {"O83–H231": 0.98}, "broken_bonds_angstrom": {"In29–O83": 3.1}}, {"eV_higher": 0.57, "net_spin_moment_mu_B": 0, "new_bonds_angstrom": {"O81–H231": 0.99}, "broken_bonds_angstrom": {"In30–O81": 3.05}}]}}, {"charge": "0", "formation_energy_eV": {"HSE06": 2.63, "HISS": 2.69, "r²SCAN": 2.47}, "in_HSE06": {"net_spin_moment_mu_B": 1, "atoms": [{"atom": "H231", "bonds_angstrom": {}, "iao_charge": 0.06}], "largest_move_of_a_host_atom_angstrom": {"within 5 Å": 0.04, "beyond": 0.01}, "hirshfeld_spins": {"H231": 0.46}, "hyperfine_couplings_MHz": [{"atom": "H231", "isotope": "H-1", "isotropic": 1244.3, "principal_values": [1242.4, 1244.3, 1246.2]}, {"atom": "O97", "isotope": "O-17", "isotropic": -28.5, "principal_values": [-51.4, -17.1, -17.0]}, {"atom": "O100", "isotope": "O-17", "isotropic": -29.6, "principal_values": [-50.7, -19.1, -19.0]}, {"atom": "O85", "isotope": "O-17", "isotropic": -27.3, "principal_values": [-47.3, -17.3, -17.2]}], "localised_orbitals": [{"eV": 0.34, "spin": "up", "filling": 1.0, "share_on_the_near_atoms": 0.79, "largest_shares": {"H231": 0.34, "O97": 0.1, "O85": 0.09, "O100": 0.08}}, {"eV": 3.22, "spin": "down", "filling": 0.0, "share_on_the_near_atoms": 0.56, "largest_shares": {"H231": 0.26, "O97": 0.04}}], "included_correction_for_periodic_images_eV": 0.0, "near_atoms_angstrom": {"H231": [0.0, 0.0, 0.0], "O97": [2.31, 0.0, 0.15], "O100": [0.36, -2.3, -0.03], "In40": [-1.21, -1.46, -1.4], "In37": [1.35, 1.39, -1.36], "In48": [1.23, -1.25, 1.6], "O85": [-2.35, 0.07, -0.33], "O81": [-0.09, 0.06, -2.37], "O103": [0.02, 2.38, 0.05], "In43": [-1.5, 1.42, 1.22], "O114": [-0.28, 0.11, 2.41], "O101": [-2.39, -2.68, -0.07], "O206": [-0.23, -2.56, 2.74], "O113": [-2.81, -0.18, 2.5], "Al143": [-1.35, -1.13, 3.4], "O68": [2.68, 0.43, -2.77], "O66": [-0.01, -2.7, -2.81]}}, "change of HSE06's formation energy in a cell of twice the area, eV": 0.0}, {"charge": "−1", "formation_energy_eV": {"HSE06": 4.2, "HISS": 4.81, "r²SCAN": 3.34}, "in_HSE06": {"net_spin_moment_mu_B": 0, "atoms": [{"atom": "H231", "bonds_angstrom": {"In44": 1.854, "In48": 2.057}, "bond_angles_degrees": [161.5], "iao_charge": -0.22}, {"atom": "In44", "bonds_angstrom": {"H231": 1.854, "O227": 2.132, "O216": 2.178, "O102": 2.183, "O99": 2.241, "O88": 2.343}, "iao_charge": 1.17, "iao_charge_in_the_clean_stack": 1.28}, {"atom": "O172", "bonds_angstrom": {"Al151": 1.757, "Al156": 1.825, "In48": 2.198}, "bond_angles_degrees": [99.7, 104.1, 150.7], "iao_charge": -0.88, "iao_charge_in_the_clean_stack": -0.87}, {"atom": "In48", "bonds_angstrom": {"H231": 2.057, "O100": 2.09, "O97": 2.129, "O172": 2.198, "O206": 2.204, "O114": 2.322}, "iao_charge": 1.19, "iao_charge_in_the_clean_stack": 1.26}, {"atom": "O193", "bonds_angstrom": {"Al151": 1.763, "Al147": 1.791, "Al138": 2.002}, "bond_angles_degrees": [94.1, 125.3, 138.5], "iao_charge": -0.9, "iao_charge_in_the_clean_stack": -0.91}, {"atom": "Al128", "bonds_angstrom": {"O221": 1.752, "O213": 1.785, "O196": 1.787, "O228": 1.811}, "bond_angles_degrees": [94.1, 96.8, 100.4, 106.7, 128.7, 134.2], "iao_charge": 1.36, "iao_charge_in_the_clean_stack": 1.32}, {"atom": "O204", "bonds_angstrom": {"Al150": 1.828, "Al157": 1.888, "Al139": 1.994}, "bond_angles_degrees": [91.9, 96.6, 166.1], "iao_charge": -0.9, "iao_charge_in_the_clean_stack": -0.88}, {"atom": "Al133", "bonds_angstrom": {"O180": 1.875, "O217": 1.876, "O210": 1.905, "O165": 1.957, "O221": 1.986}, "iao_charge": 1.32, "iao_charge_in_the_clean_stack": 1.32}], "new_bonds_angstrom": {"In44–H231": 1.85, "In48–H231": 2.06, "Al138–O193": 2.0, "Al139–O204": 1.99, "Al156–O172": 1.83, "Al159–O171": 1.99}, "broken_bonds_angstrom": {"In44–O172": 3.46, "In48–O193": 3.47, "Al128–O204": 2.84, "Al133–O196": 2.91, "Al156–O171": 3.36}, "largest_move_of_a_host_atom_angstrom": {"within 5 Å": 1.3, "beyond": 0.73}, "localised_orbitals": [{"eV": 0.6, "spin": "both", "filling": 1.0, "share_on_the_near_atoms": 0.82, "largest_shares": {"H231": 0.34, "O102": 0.12, "O172": 0.1, "O88": 0.06}}], "included_correction_for_periodic_images_eV": -0.1, "near_atoms_angstrom": {"O85": [-2.24, 0.05, -0.33], "O97": [2.27, 0.03, 0.16], "O103": [0.02, 2.33, 0.02], "In37": [1.36, 1.36, -1.36], "O100": [0.4, -2.32, -0.12], "In48": [1.29, -1.31, 1.48], "O81": [-0.04, 0.02, -2.37], "In40": [-1.16, -1.51, -1.43], "In43": [-1.47, 1.45, 1.27], "O114": [-0.09, 0.26, 2.49], "O206": [-0.32, -2.35, 2.57], "O101": [-2.31, -2.74, -0.13], "O113": [-2.81, -0.09, 2.47], "Al143": [-1.33, -1.01, 3.39], "O68": [2.72, 0.39, -2.76], "H231": [2.97, -2.4, 1.04], "O66": [0.05, -2.74, -2.87], "Al147": [0.5, 1.05, 4.18], "O172": [2.13, -2.18, 3.32], "O193": [2.21, 0.52, 4.28], "Al151": [3.19, -0.87, 3.8], "Al156": [0.99, -3.54, 3.73], "O102": [2.74, -4.7, -0.12], "O227": [-4.45, -2.5, 2.1], "O88": [-5.05, -2.33, -0.61], "In44": [4.28, -3.72, 1.08], "Al138": [2.69, 1.83, 5.72], "O99": [-4.64, 5.05, -0.16], "O180": [1.78, -4.99, 4.8], "O216": [4.76, 4.82, 2.45], "O217": [2.88, -3.26, 6.33], "O210": [2.81, 3.28, 6.92], "O221": [0.8, -4.19, 7.39], "Al133": [2.39, -5.06, 6.57], "O196": [0.42, 3.48, 7.99], "Al150": [2.26, 2.93, 8.74], "Al128": [0.17, 5.07, 8.76], "O165": [3.04, 5.06, 8.42], "Al157": [0.54, 1.51, 10.2], "O213": [-1.53, 4.9, 9.29], "O228": [1.03, -4.15, 10.05], "O204": [1.47, 3.14, 10.37], "Al139": [1.07, 3.43, 12.3]}}, "higher_forms_without_the_electronic_search": {"r²SCAN": [{"eV_higher": 0.59, "net_spin_moment_mu_B": 0, "new_bonds_angstrom": {"In43–H231": 2.04, "In48–H231": 1.99, "Al133–O230": 2.13, "Al138–O193": 2.15, "Al139–O204": 1.99}, "broken_bonds_angstrom": {"In48–O193": 3.4, "Al128–O204": 2.84, "Al133–O196": 2.98}}]}}], "agreement_of_the_functionals": {"formation_energies_of_one_sign": "3 of 3"}, "run_times": ["r²SCAN relaxation in our DFT code, 16 runs (230 to 231 atoms): 73 to 496 s each on 16 vCPUs (AMD EPYC, AMD EPYC 9755, Intel Xeon).", "search of the defect's forms with the learned potential PET-MAD, 2 runs (231 atoms): 266 to 269 s each on 16 vCPUs (AMD EPYC, Intel Xeon).", "r²SCAN single point with a search for lower states in our DFT code (230 atoms): 100 s on 16 vCPUs (AMD EPYC).", "r²SCAN rough single points on the proposed forms in our DFT code, 6 runs (231 atoms): 44 to 354 s each on 16 vCPUs (AMD EPYC, Intel Xeon).", "r²SCAN relaxation in our DFT code, 14 runs (231 atoms): 11 to 28 s each on one H100.", "relaxations with a learned potential, and not DFT, 6 runs (231 atoms): 8 to 16 s each on one shared H100.", "r²SCAN single point with a search for lower states in our DFT code, 3 runs (231 atoms): 11 to 12 s each on one H100.", "HSE06 relaxation in our DFT code, 5 runs (230 to 231 atoms): 186 to 801 s each on 16 vCPUs (AMD EPYC, Intel Xeon).", "HSE06 single point with a search for lower states in our DFT code, 7 runs (230 to 231 atoms): 371 to 4,338 s each on 32 vCPUs (AMD EPYC, Intel Xeon).", "HISS single point with a search for lower states in our DFT code, 4 runs (230 to 231 atoms): 462 to 1,061 s each on 32 vCPUs (AMD EPYC, Intel Xeon).", "TASK single point with a search for lower states in our DFT code, 4 runs (230 to 231 atoms): 94 to 419 s each on 16 vCPUs (AMD EPYC, Intel Xeon).", "HSE06 relaxation in our DFT code (460 atoms): 26 s on one H200.", "HSE06 relaxation in our DFT code, 3 runs (461 atoms): 31 to 54 s each on one H100."]}